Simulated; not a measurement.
{"material": "amorphous Al₂O₃", "defect": "Re in place of Al", "method": "These results are calculated by density functional theory, in the hybrid HSE06 unless a key names another functional. The film is modelled by 6 periodic cells, with no surface, which were chosen from 8 for a low energy and a wide gap. First the learned potential PET-MAD-S 1.6 quenched them from the melt at about 60 K/ps, with springs to keep hot anions from pairing. r²SCAN then aged each by keeping whichever of over 100 local disturbances lowered it, and r²SCAN+rVV10 relaxed it to zero stress. Plain r²SCAN then relaxed its atoms once more. Each site is a random Al atom of a cell. The film only relaxes about the defect, and isn't melted or annealed with it, so an impurity that was there during growth may be bonded otherwise. Our plane-wave PAW DFT code relaxed each charge at fixed volume and spin, first in r²SCAN (500 eV) from distorted starts and from the neighbouring charges' structures, and then in HSE06 (450 eV) from the best of those, at the k-point (¼, ¼, ¼), with Γ too for the band edges. Spin–orbit coupling and zero-point motion are left out. Charged cells have Kumagai and Oba's correction, and vertical levels that of Gake et al., both in our own code, with the film's dielectric constants from perturbation theory in r²SCAN, at Γ in one to three of its cells.", "known_error": "In our tests, mostly on vacancies, H and main-group guests in oxides and nitrides, a site's thermodynamic level in HSE06 moved by 0.05 eV in VASP at the same structures (root mean square), by 0.2 in a cell four times as large, and by 0.2 with 60% more starts, which moved a mean of six sites by 0.1. Most hardly moved, and a few by 1 eV or more. Those starts moved HSE06's vertical levels by 0.4 eV, and formation energies in both HSE06 and r²SCAN by 0.2, apart from two sites in Si₃N₄. Where we compared them, HSE06's gaps of such cells lay from about 1.5 eV under measured ones (SiO₂ and AlN) to about 1 over (Nb₂O₅), so whether a level near an edge is in a real film's gap isn't settled.", "check_against_measurements": "In HSE06, eleven vertical levels in amorphous oxides were 0.9 eV from measured absorption, photoemission and detrapping energies (root mean square), which misses our bar of 0.6, though an absorption also has the attraction that these leave out. The error in a change was 1.2 eV, against 2.1 for predicting none. HSE06's thermodynamic levels in two silicate glasses failed against redox potentials in melts: under 80% of pairs were in order, and changes were worse than predicting none. A melt compensates each charge and these cells don't, and the errors follow the defect's charge, by about 1 eV for each unit.", "definitions": "A level is the Fermi level at which two relaxed charges are equal in energy, whatever barrier lies between them. A vertical level keeps the atoms of its first charge, and has no attraction between electron and hole. Each method's edges are its own highest filled and lowest empty levels of the same cell with nothing added. They can be tail states, and they and the film's own traps can lie on the miscoordinated atoms that a fast quench leaves. U is the level at which a charge gains an electron less that at which it loses one. It is given only at sites where every carrier is on or beside the defect, and the spin on the Re changes in both steps with no bond between anions made or broken, so its mean needn't be the difference of the mean levels. A carrier counts as spread if under about half of it lies in a sphere of 15 atoms' volume. So small a cell can't hold a shallow, hydrogen-like state. A state with no unpaired electron is spin-restricted. Each method has its own state of each charge, which is the lowest that it found, except that one with a spread carrier has to be 0.7 eV lower to count, and one with a carrier trapped elsewhere 0.5 eV. Charges that weren't tried can be lower, as the film itself can trap further carriers. A bond is any contact within 0.45 Å of the covalent radii's sum that no third atom bridges at over 80°. Formation energies have the Fermi level at the method's own valence edge, and exchange atoms with hcp Re and fcc Al. They leave out what the glass itself gained, where undoing the defect shows a gain. If the Re held all the change, its formal valence would be the charge plus 3. An atom's spin or share is that in its Voronoi cell.", "charges_tried": ["+3", "+2", "+1", "0", "−1"], "charges_left_out_as_too_large_for_the_cell": ["+4"], "site": "6 of 6", "place_angstrom": [2.15, 4.43, 6.67], "bonds_of_the_Al_that_was_there_in_r2scan": "O at 1.72, O at 1.73, O at 1.75, O at 1.76 Å", "the_host_cells_atoms_by_number_of_bonds_in_r2scan": {"Al": {"4": 23, "5": 18, "6": 3}, "O": {"2": 2, "3": 60, "4": 4}}, "structure_before_relaxing_made_from_the_r2scan_host": {"lattice_angstrom": [[10.379, -0.126, -0.168], [-0.122, 10.994, 0.298], [-0.164, 0.294, 10.325]], "positions_angstrom": {"Al1": [9.37, 5.5, 9.98], "Al2": [4.65, 4.14, 8.92], "Al3": [6.24, 9.67, 0.53], "Al4": [5.31, 1.0, 8.33], "Al5": [9.16, 10.41, 7.39], "Al6": [10.15, 7.38, 1.06], "Al7": [6.72, 7.25, 6.27], "Al8": [5.57, 5.66, 3.26], "Al9": [0.75, 8.6, 6.04], "Al10": [1.83, 10.7, 7.97], "Al11": [3.55, 9.36, 9.43], "Al12": [1.16, 7.33, 8.89], "Al13": [2.05, 1.73, 5.33], "Al14": [7.47, 1.43, 6.8], "Al15": [10.28, 11.08, 3.56], "Al16": [8.65, 8.2, 3.78], "Al17": [3.04, 5.98, 4.01], "Al18": [3.95, 3.55, 1.84], "Al19": [4.0, 6.62, 7.93], "Al20": [2.92, 0.42, 2.65], "Al21": [7.67, 2.97, 0.29], "Al22": [0.22, 1.63, 0.87], "Al23": [8.01, 4.48, 5.14], "Al24": [8.55, 0.62, 9.44], "Al25": [1.61, 8.7, 3.57], "Al26": [1.1, 4.72, 2.21], "Al27": [7.91, 8.29, 9.04], "Al28": [9.87, 2.8, 3.22], "Al29": [7.86, 5.78, 2.03], "Al30": [0.35, 6.05, 4.68], "Al31": [4.38, 8.55, 2.34], "Al32": [7.7, 0.39, 2.15], "Al33": [0.78, 10.07, 10.88], "Al34": [10.03, 5.36, 7.37], "Al35": [4.69, 3.72, 5.64], "Al36": [6.99, 10.04, 4.84], "Al37": [2.98, 2.4, 10.17], "Al38": [3.97, 9.02, 6.15], "Al39": [5.11, 0.81, 4.88], "Al40": [5.52, 6.89, 0.17], "Al41": [7.06, 4.31, 7.69], "Al42": [6.58, 2.65, 3.2], "Al43": [0.52, 2.28, 8.1], "O44": [4.55, 5.19, 4.71], "O45": [7.18, 8.22, 4.81], "O46": [6.41, 8.48, 9.95], "O47": [0.77, 9.97, 4.61], "O48": [6.97, 5.53, 6.29], "O49": [1.69, 1.3, 7.05], "O50": [0.57, 3.09, 1.83], "O51": [8.92, 2.34, 10.09], "O52": [8.6, 4.95, 8.4], "O53": [5.81, 9.51, 2.21], "O54": [10.44, 4.52, 3.46], "O55": [5.61, 1.06, 6.58], "O56": [8.2, 3.13, 3.87], "O57": [7.76, 3.13, 6.46], "O58": [5.17, 9.98, 5.28], "O59": [2.89, 7.78, 8.69], "O60": [2.81, 4.63, 2.67], "O61": [3.76, 3.77, 0.11], "O62": [8.71, 7.18, 10.12], "O63": [7.9, 10.87, 6.22], "O64": [0.64, 3.85, 7.33], "O65": [8.39, 4.48, 0.94], "O66": [7.63, 10.67, 0.83], "O67": [3.2, 5.08, 7.87], "O68": [5.5, 3.97, 2.48], "O69": [1.29, 2.3, 9.73], "O70": [0.74, 8.18, -0.24], "O71": [4.92, 7.58, 6.72], "O72": [1.93, 5.6, 5.42], "O73": [5.42, 2.56, 4.56], "O74": [4.33, 7.06, 3.25], "O75": [9.32, 1.2, 2.35], "O76": [6.41, 3.8, 9.38], "O77": [3.05, 9.62, 2.83], "O78": [6.94, 1.99, 1.59], "O79": [3.31, 0.85, 4.36], "O80": [7.06, 1.18, 8.53], "O81": [4.19, 8.06, 0.6], "O82": [9.46, 1.14, 7.66], "O83": [2.98, 3.16, 5.77], "O84": [8.5, 10.0, 3.59], "O85": [2.47, 8.45, 5.41], "O86": [6.21, 6.28, 1.62], "O87": [0.34, 5.85, 1.19], "O88": [2.14, 10.47, 9.74], "O89": [10.05, 7.63, 4.68], "O90": [1.61, 6.89, 3.4], "O91": [10.93, 8.78, 1.91], "O92": [3.58, 1.74, 1.61], "O93": [5.32, 3.91, 7.24], "O94": [10.02, 11.2, 10.48], "O95": [4.12, 2.17, 8.88], "O96": [3.39, 10.0, 7.56], "O97": [0.5, 5.73, 9.14], "O98": [4.87, 10.58, 9.69], "O99": [1.16, 11.48, 2.37], "O100": [6.63, 0.63, 3.67], "O101": [5.1, 6.08, 9.18], "O102": [7.79, 7.94, 7.4], "O103": [0.53, 7.24, 7.24], "O104": [0.4, 9.88, 7.29], "O105": [7.31, 5.49, 3.72], "O106": [0.53, 1.77, 4.43], "O107": [8.49, 9.93, 8.92], "O108": [8.81, 7.24, 2.33], "O109": [9.52, 5.26, 5.68], "Re110": [2.15, 4.43, 6.67]}}, "gap_in_hse06_ev": 5.28, "gap_in_r2scan_ev": 4.16, "levels": [{"charges": "+3/+2", "above_valence_edge_in_hse06_ev": 1.35, "below_conduction_edge_in_hse06_ev": 3.93, "above_valence_edge_in_r2scan_ev": 0.65}, {"charges": "+2/+1", "above_valence_edge_in_hse06_ev": 2.58, "below_conduction_edge_in_hse06_ev": 2.7, "above_valence_edge_in_r2scan_ev": 1.85}, {"charges": "+1/0", "above_valence_edge_in_hse06_ev": 3.86, "below_conduction_edge_in_hse06_ev": 1.42, "above_valence_edge_in_r2scan_ev": 3.02}, {"charges": "0/−1", "above_valence_edge_in_hse06_ev": 4.03, "below_conduction_edge_in_hse06_ev": 1.25, "above_valence_edge_in_r2scan_ev": 3.15}], "vertical_levels": [{"from_charge": "+3", "to_charge": "+2", "above_valence_edge_in_hse06_ev": 2.55, "below_conduction_edge_in_hse06_ev": 2.73}, {"from_charge": "+2", "to_charge": "+3", "above_valence_edge_in_hse06_ev": -0.13, "below_conduction_edge_in_hse06_ev": 5.41, "notes_on_hse06": ["Here it lies within the valence band."]}, {"from_charge": "+2", "to_charge": "+1", "above_valence_edge_in_hse06_ev": 3.93, "below_conduction_edge_in_hse06_ev": 1.35}, {"from_charge": "+1", "to_charge": "+2", "above_valence_edge_in_hse06_ev": 0.97, "below_conduction_edge_in_hse06_ev": 4.31}, {"from_charge": "+1", "to_charge": "0", "above_valence_edge_in_hse06_ev": 5.0, "below_conduction_edge_in_hse06_ev": 0.28}, {"from_charge": "0", "to_charge": "+1", "above_valence_edge_in_hse06_ev": 2.71, "below_conduction_edge_in_hse06_ev": 2.57}, {"from_charge": "−1", "to_charge": "0", "above_valence_edge_in_hse06_ev": 2.4, "below_conduction_edge_in_hse06_ev": 2.88}], "u_by_charge_in_hse06_ev": {"+2": 1.23, "+1": 1.28, "0": 0.17}, "states_in_hse06": [{"charge": "+3", "unpaired_electrons": 1, "carriers": "on or beside the defect", "lowest_of_the_charges_tried_at_fermi_levels": "below 1.35 eV", "formation_energy_in_r2scan_ev": 3.12, "correction_included_in_hse06_ev": 2.59, "bonds_of_the_added_Re": "O at 1.74, O at 1.79, O at 1.81, O at 1.83, O at 2.12 Å", "atoms_with_most_spin": [{"atom": "Re110", "spin": 0.69}], "other_minima": [{"uncorrected_energy_over_this_in_hse06_ev": 0.15, "unpaired_electrons": 1}], "unpaired_electrons_tried_in_either_method": [1, 3], "starts": {"HSE06": 2, "r²SCAN": 14}, "largest_force_ev_per_angstrom": 0.032, "relaxed_positions_of_atoms_that_moved_over_0.15_angstrom": {"Al1": [9.17, 5.46, 10.02], "Al2": [4.84, 4.06, 9.01], "Al30": [0.22, 6.12, 4.54], "Al34": [9.07, 6.29, 7.02], "Al35": [4.57, 3.79, 5.72], "Al43": [0.57, 2.01, 8.22], "O48": [7.22, 5.6, 6.37], "O52": [8.73, 5.11, 8.37], "O54": [10.37, 4.59, 3.33], "O64": [0.52, 3.46, 7.2], "O67": [3.34, 5.12, 7.65], "O72": [1.79, 5.67, 5.47], "O76": [6.59, 3.81, 9.38], "O83": [2.8, 3.37, 5.86], "O87": [0.43, 5.71, 0.84], "O97": [1.1, 5.58, 8.53], "O102": [7.91, 7.69, 7.41], "O103": [0.2, 7.48, 7.29], "O108": [8.93, 7.1, 2.36], "Re110": [1.7, 4.73, 7.05]}}, {"charge": "+2", "unpaired_electrons": 2, "carriers": "on or beside the defect", "lowest_of_the_charges_tried_at_fermi_levels": "above 1.35 eV and below 2.58 eV", "formation_energy_in_r2scan_ev": 3.78, "correction_included_in_hse06_ev": 1.29, "bonds_of_the_added_Re": "O at 1.79, O at 1.83, O at 1.85, O at 2.03, O at 2.13 Å", "atoms_with_most_spin": [{"atom": "Re110", "spin": 1.42}, {"atom": "O64", "spin": 0.16, "from_the_added_atom_angstrom": 1.8, "bonds": "Al at 1.72, Re at 1.79 Å"}, {"atom": "O67", "spin": 0.12, "from_the_added_atom_angstrom": 1.8, "bonds": "Al at 1.77, Re at 1.83, Al at 2.13 Å"}], "unpaired_electrons_tried_in_either_method": [0, 2], "starts": {"HSE06": 1, "r²SCAN": 11}, "largest_force_ev_per_angstrom": 0.02, "relaxed_positions_of_atoms_that_moved_over_0.15_angstrom": {"Al9": [0.68, 8.72, 5.95], "Al13": [1.98, 1.89, 5.43], "Al30": [0.24, 6.13, 4.57], "Al34": [9.1, 6.28, 7.07], "Al35": [4.53, 3.81, 5.71], "Al43": [0.53, 2.07, 8.25], "O48": [7.12, 5.58, 6.31], "O52": [8.58, 5.11, 8.35], "O62": [8.83, 7.13, 10.03], "O64": [0.39, 3.51, 7.33], "O72": [1.78, 5.73, 5.51], "O73": [5.31, 2.64, 4.64], "O79": [3.23, 0.95, 4.45], "O83": [2.77, 3.42, 5.89], "O87": [0.49, 5.76, 0.94], "O93": [5.29, 4.07, 7.27], "O97": [0.78, 5.62, 8.72], "O102": [7.9, 7.67, 7.4], "O103": [0.21, 7.52, 7.27], "O104": [0.42, 10.01, 7.18], "Re110": [1.63, 4.77, 7.08]}}, {"charge": "+1", "unpaired_electrons": 3, "carriers": "on or beside the defect", "lowest_of_the_charges_tried_at_fermi_levels": "above 2.58 eV and below 3.86 eV", "formation_energy_in_r2scan_ev": 5.63, "correction_included_in_hse06_ev": 0.42, "bonds_of_the_added_Re": "O at 1.81, O at 1.92, O at 1.98, O at 2.10, O at 2.20 Å", "atoms_with_most_spin": [{"atom": "Re110", "spin": 2.2}, {"atom": "O64", "spin": 0.18, "from_the_added_atom_angstrom": 1.8, "bonds": "Al at 1.69, Re at 1.81 Å"}, {"atom": "O67", "spin": 0.17, "from_the_added_atom_angstrom": 1.9, "bonds": "Al at 1.72, Re at 1.92, Al at 2.10 Å"}, {"atom": "O72", "spin": 0.15, "from_the_added_atom_angstrom": 2.0, "bonds": "Al at 1.83, Al at 1.86, Re at 1.98 Å"}], "other_minima": [{"uncorrected_energy_over_this_in_hse06_ev": 0.03, "unpaired_electrons": 1}], "unpaired_electrons_tried_in_either_method": [1, 3], "starts": {"HSE06": 2, "r²SCAN": 17}, "largest_force_ev_per_angstrom": 0.018, "relaxed_positions_of_atoms_that_moved_over_0.15_angstrom": {"Al6": [10.26, 7.28, 1.01], "Al9": [0.75, 8.75, 5.93], "Al13": [1.96, 1.85, 5.42], "Al34": [9.35, 6.21, 7.25], "Al35": [4.5, 3.79, 5.7], "Al43": [0.5, 2.05, 8.26], "O52": [8.49, 5.07, 8.39], "O62": [8.83, 7.11, 10.06], "O64": [0.23, 3.46, 7.35], "O72": [1.92, 5.82, 5.5], "O83": [2.73, 3.38, 5.84], "O87": [0.49, 5.73, 0.96], "O97": [0.52, 5.69, 8.68], "O102": [8.02, 7.56, 7.41], "O103": [0.35, 7.57, 7.23], "O104": [0.44, 10.03, 7.16], "Re110": [1.57, 4.65, 7.05]}}, {"charge": "0", "unpaired_electrons": 2, "carriers": "on or beside the defect", "lowest_of_the_charges_tried_at_fermi_levels": "above 3.86 eV and below 4.03 eV", "formation_energy_in_r2scan_ev": 8.65, "bonds_of_the_added_Re": "O at 1.82, O at 1.96, O at 2.05, O at 2.18, O at 2.27 Å", "atoms_with_most_spin": [{"atom": "Re110", "spin": 1.47}, {"atom": "O64", "spin": 0.15, "from_the_added_atom_angstrom": 1.8, "bonds": "Al at 1.69, Re at 1.82 Å"}, {"atom": "O67", "spin": 0.14, "from_the_added_atom_angstrom": 2.0, "bonds": "Al at 1.71, Re at 1.96, Al at 1.98 Å"}], "other_minima": [{"uncorrected_energy_over_this_in_hse06_ev": 0.21, "unpaired_electrons": 4}, {"uncorrected_energy_over_this_in_hse06_ev": 0.35, "unpaired_electrons": 0}], "unpaired_electrons_tried_in_either_method": [0, 2, 4], "starts": {"HSE06": 3, "r²SCAN": 21}, "largest_force_ev_per_angstrom": 0.007, "relaxed_positions_of_atoms_that_moved_over_0.15_angstrom": {"Al9": [0.78, 8.76, 5.94], "Al13": [1.98, 1.87, 5.39], "Al34": [9.43, 6.14, 7.28], "Al35": [4.49, 3.78, 5.69], "Al43": [0.53, 2.13, 8.2], "O52": [8.46, 5.07, 8.4], "O64": [0.11, 3.54, 7.37], "O72": [1.95, 5.8, 5.51], "O83": [2.76, 3.37, 5.78], "O87": [0.46, 5.73, 1.01], "O97": [0.46, 5.73, 8.77], "O102": [8.04, 7.53, 7.43], "O103": [0.36, 7.59, 7.24], "O104": [0.45, 10.04, 7.17], "O109": [9.4, 5.44, 5.65], "Re110": [1.57, 4.6, 7.13]}}, {"charge": "−1", "unpaired_electrons": 1, "carriers": "on or beside the defect", "lowest_of_the_charges_tried_at_fermi_levels": "above 4.03 eV", "formation_energy_in_r2scan_ev": 11.8, "correction_included_in_hse06_ev": -0.03, "bonds_of_the_added_Re": "O at 1.88, O at 1.96, O at 2.07, O at 2.27, O at 2.29 Å", "atoms_with_most_spin": [{"atom": "Re110", "spin": 0.8}, {"atom": "O67", "spin": 0.11, "from_the_added_atom_angstrom": 2.0, "bonds": "Al at 1.87, Al at 1.89, Re at 1.96 Å"}], "other_minima": [{"uncorrected_energy_over_this_in_hse06_ev": 0.22, "unpaired_electrons": 1}, {"uncorrected_energy_over_this_in_hse06_ev": 0.69, "unpaired_electrons": 3}], "unpaired_electrons_tried_in_either_method": [1, 3, 5], "starts": {"HSE06": 3, "r²SCAN": 21}, "largest_force_ev_per_angstrom": 0.047, "relaxed_positions_of_atoms_that_moved_over_0.15_angstrom": {"Al6": [10.76, 7.28, 1.44], "Al8": [5.73, 5.78, 3.17], "Al9": [0.92, 8.53, 5.9], "Al10": [1.85, 10.58, 7.82], "Al12": [1.28, 7.23, 8.85], "Al13": [1.96, 1.93, 5.41], "Al17": [3.11, 6.19, 3.67], "Al19": [3.95, 6.5, 7.83], "Al20": [2.89, 0.59, 2.74], "Al25": [1.78, 8.94, 3.42], "Al29": [8.0, 5.99, 1.72], "Al30": [0.11, 5.94, 4.8], "Al31": [4.5, 8.76, 2.31], "Al33": [0.66, 9.95, 10.64], "Al34": [9.94, 4.83, 7.45], "Al35": [4.51, 3.94, 5.58], "Al43": [0.67, 2.11, 8.22], "O44": [4.56, 5.32, 4.49], "O46": [6.39, 8.57, 9.81], "O52": [8.49, 4.71, 8.46], "O53": [5.92, 9.74, 2.16], "O59": [3.01, 7.7, 8.85], "O61": [3.88, 3.78, 0.23], "O62": [8.37, 6.98, 10.25], "O64": [0.69, 3.64, 7.47], "O67": [2.98, 5.0, 8.41], "O69": [1.36, 2.25, 9.87], "O70": [0.73, 7.95, -0.19], "O72": [1.89, 5.9, 4.93], "O73": [5.3, 2.67, 4.56], "O74": [4.49, 7.24, 3.15], "O76": [6.33, 3.67, 9.33], "O77": [3.2, 9.87, 2.79], "O79": [3.23, 0.98, 4.46], "O81": [4.32, 8.23, 0.6], "O82": [9.59, 1.02, 7.72], "O83": [2.81, 3.44, 5.71], "O85": [2.6, 8.53, 5.13], "O86": [6.28, 6.4, 1.53], "O87": [0.35, 5.71, 1.12], "O88": [2.04, 10.33, 9.57], "O90": [1.79, 7.2, 2.84], "O91": [11.06, 9.01, 1.81], "O92": [3.61, 1.84, 1.72], "O93": [5.14, 4.08, 7.22], "O96": [3.39, 9.85, 7.47], "O97": [0.24, 5.85, 8.99], "O99": [1.13, 11.63, 2.54], "O103": [1.18, 7.19, 7.08], "O104": [0.41, 9.76, 7.17], "O105": [7.46, 5.67, 3.63], "O106": [0.41, 1.79, 4.54], "O107": [8.68, 9.81, 8.97], "O108": [9.1, 7.27, 2.35], "O109": [9.43, 5.08, 5.79], "Re110": [2.14, 5.17, 6.64]}}]}